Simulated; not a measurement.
{"formula": "Zn4P6N12Se", "space_group": "I-43m", "property": "shifts of the vibrations at Γ with pressure", "method": {"name": "harmonic modes at Γ, from force constants by perturbation theory in r²SCAN, in cells with 2% less and more volume, with the shape and atoms relaxed", "program": "The DFT code, with our own scripts for the modes and their slopes", "known_error": "In our tests on 14 insulators without moments, half of 62 measured slopes, all under 10 cm⁻¹ per GPa, were met within 0.4, and nine in ten within 1.1."}, "notes": ["A Grüneisen parameter is −d ln ν/d ln V, and a slope is that times the frequency over the bulk modulus, both at zero pressure and 0 K.", "In our tests, two codes' Grüneisen parameters differed by up to 0.15 for lines above 170 cm⁻¹, and mostly by up to 0.4 for those from 90 to 150, and none under 90 was compared. For a line near 90 cm⁻¹ that pressure softens fast, they were −5.9 and −4.4.", "Polar modes are taken at their transverse frequencies.", "The remaining notes are on the crystal's structure and ground state.", "The gap in r²SCAN is typically 20 to 30% too narrow, by our tests."], "structure": {"cell": {"a": 8.226}, "sites": [["Zn", "8c", 0.1716, 0.1716, 0.1716], ["P", "12d", 0.25, 0.5, 0], ["N", "24g", 0.141, 0.141, 0.4128], ["Se", "2a", 0, 0, 0]], "relaxed_in": "r²SCAN", "starting_structure": "a calculated one from the Open Quantum Materials Database"}, "values": {"highest_mode_slope_cm-1_per_GPa": 5.4, "highest_mode_gruneisen_parameter": 0.79, "least_gruneisen_parameter_of_modes_from_50_cm-1": -0.22, "modes": [{"frequency_cm-1": 119, "symmetry": "T2", "allowed_in": "Raman and infrared", "gruneisen_parameter": 0.5, "slope_cm-1_per_GPa": 0.3, "kinetic_energy_and_motion": "Zn 60%, Se 29%"}, {"frequency_cm-1": 155, "symmetry": "T1", "allowed_in": "neither Raman nor infrared", "gruneisen_parameter": 0.3, "slope_cm-1_per_GPa": 0.2, "kinetic_energy_and_motion": "Zn 85%"}, {"frequency_cm-1": 180, "symmetry": "E", "allowed_in": "Raman", "gruneisen_parameter": 1.38, "slope_cm-1_per_GPa": 1.5, "kinetic_energy_and_motion": "Zn 98%"}, {"frequency_cm-1": 191, "symmetry": "A1", "allowed_in": "Raman", "gruneisen_parameter": 2.46, "slope_cm-1_per_GPa": 2.8, "kinetic_energy_and_motion": "Zn 98%"}, {"frequency_cm-1": 200, "symmetry": "T2", "allowed_in": "Raman and infrared", "gruneisen_parameter": 0.69, "slope_cm-1_per_GPa": 0.8, "kinetic_energy_and_motion": "Zn 48%, N 32%, P 18%"}, {"frequency_cm-1": 207, "symmetry": "T2", "allowed_in": "Raman and infrared", "gruneisen_parameter": 3.62, "slope_cm-1_per_GPa": 4.5, "kinetic_energy_and_motion": "Se 57%, Zn 38%"}, {"frequency_cm-1": 266, "symmetry": "T1", "allowed_in": "neither Raman nor infrared", "gruneisen_parameter": 0.09, "slope_cm-1_per_GPa": 0.1, "kinetic_energy_and_motion": "N 57%, P 36%"}, {"frequency_cm-1": 288, "symmetry": "A2", "allowed_in": "neither Raman nor infrared", "gruneisen_parameter": -0.22, "slope_cm-1_per_GPa": -0.4, "kinetic_energy_and_motion": "P 77%, N 23%"}, {"frequency_cm-1": 289, "symmetry": "T2", "allowed_in": "Raman and infrared", "gruneisen_parameter": 0.45, "slope_cm-1_per_GPa": 0.8, "kinetic_energy_and_motion": "N 76%"}, {"frequency_cm-1": 380, "symmetry": "T1", "allowed_in": "neither Raman nor infrared", "gruneisen_parameter": 0.38, "slope_cm-1_per_GPa": 0.9, "kinetic_energy_and_motion": "N 58%, P 38%"}, {"frequency_cm-1": 398, "symmetry": "E", "allowed_in": "Raman", "gruneisen_parameter": 0.38, "slope_cm-1_per_GPa": 0.9, "kinetic_energy_and_motion": "N 79%, P 21%"}, {"frequency_cm-1": 413, "symmetry": "A1", "allowed_in": "Raman", "gruneisen_parameter": 0.3, "slope_cm-1_per_GPa": 0.7, "kinetic_energy_and_motion": "N 99%"}, {"frequency_cm-1": 439, "symmetry": "T2", "allowed_in": "Raman and infrared", "gruneisen_parameter": 0.37, "slope_cm-1_per_GPa": 1.0, "kinetic_energy_and_motion": "N 86%"}, {"frequency_cm-1": 508, "symmetry": "T1", "allowed_in": "neither Raman nor infrared", "gruneisen_parameter": 0.32, "slope_cm-1_per_GPa": 1.0, "kinetic_energy_and_motion": "P 61%, N 36%"}, {"frequency_cm-1": 561, "symmetry": "T2", "allowed_in": "Raman and infrared", "gruneisen_parameter": 0.74, "slope_cm-1_per_GPa": 2.5, "kinetic_energy_and_motion": "P 51%, N 48%"}, {"frequency_cm-1": 589, "symmetry": "T2", "allowed_in": "Raman and infrared", "gruneisen_parameter": 0.69, "slope_cm-1_per_GPa": 2.5, "kinetic_energy_and_motion": "P 52%, N 45%"}, {"frequency_cm-1": 662, "symmetry": "E", "allowed_in": "Raman", "gruneisen_parameter": 0.33, "slope_cm-1_per_GPa": 1.3, "kinetic_energy_and_motion": "P 53%, N 46%"}, {"frequency_cm-1": 732, "symmetry": "A1", "allowed_in": "Raman", "gruneisen_parameter": 1.33, "slope_cm-1_per_GPa": 5.9, "kinetic_energy_and_motion": "N 99%"}, {"frequency_cm-1": 739, "symmetry": "T1", "allowed_in": "neither Raman nor infrared", "gruneisen_parameter": 1.27, "slope_cm-1_per_GPa": 5.6, "kinetic_energy_and_motion": "N 74%, P 26%"}, {"frequency_cm-1": 766, "symmetry": "E", "allowed_in": "Raman", "gruneisen_parameter": 1.47, "slope_cm-1_per_GPa": 6.8, "kinetic_energy_and_motion": "N 85%"}, {"frequency_cm-1": 852, "symmetry": "T2", "allowed_in": "Raman and infrared", "gruneisen_parameter": 1.1, "slope_cm-1_per_GPa": 5.7, "kinetic_energy_and_motion": "P 56%, N 44%; stretches P–N"}, {"frequency_cm-1": 900, "symmetry": "T2", "allowed_in": "Raman and infrared", "gruneisen_parameter": 1.06, "slope_cm-1_per_GPa": 5.8, "kinetic_energy_and_motion": "N 54%, P 46%; stretches P–N"}, {"frequency_cm-1": 974, "symmetry": "A2", "allowed_in": "neither Raman nor infrared", "gruneisen_parameter": 1.02, "slope_cm-1_per_GPa": 6.0, "kinetic_energy_and_motion": "N 77%, P 23%; stretches P–N"}, {"frequency_cm-1": 1027, "symmetry": "T2", "allowed_in": "Raman and infrared", "gruneisen_parameter": 1.0, "slope_cm-1_per_GPa": 6.2, "kinetic_energy_and_motion": "N 83%, P 17%; stretches P–N"}, {"frequency_cm-1": 1038, "symmetry": "T1", "allowed_in": "neither Raman nor infrared", "gruneisen_parameter": 0.99, "slope_cm-1_per_GPa": 6.2, "kinetic_energy_and_motion": "N 83%, P 17%; stretches P–N"}, {"frequency_cm-1": 1119, "symmetry": "E", "allowed_in": "Raman", "gruneisen_parameter": 0.77, "slope_cm-1_per_GPa": 5.2, "kinetic_energy_and_motion": "N 89%; stretches P–N"}, {"frequency_cm-1": 1140, "symmetry": "T1", "allowed_in": "neither Raman nor infrared", "gruneisen_parameter": 0.79, "slope_cm-1_per_GPa": 5.4, "kinetic_energy_and_motion": "N 84%, P 16%; stretches P–N"}], "bulk_modulus_GPa": 166}, "ground_state": {"method": "r²SCAN", "program": "dft", "energy_above_hull_meV_per_atom": 0, "magnetic_order": "none"}, "notes_on_the_results": {"notes": ["A separate calculation of its harmonic spectrum, by frozen waves, found no imaginary mode at its own wavevectors."]}, "run_times": {"this_property": ["r²SCAN relaxation in a fixed cell, 3 runs (23 atoms, 6×6×6 k-mesh): from 11 s (1 step) to 18 s (4 steps) on 16 vCPUs (AMD EPYC), summing to 46 s.", "r²SCAN DFPT Γ-point phonons with their ground state, 3 runs (23 atoms, 32 k-points): 23 to 24 s each on 16 vCPUs (AMD EPYC), summing to 70 s.", "Together these used 31 vCPU-minutes."]}}